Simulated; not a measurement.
{"formula": "MgNi4CoO8", "space_group": "P-1", "property": "refractive index and optical absorption", "method": {"name": "r²SCAN+U by independent particles, moved to HSE06's gap, without excitons, local fields, phonons or spin–orbit coupling", "program": "dft", "known_error": "We have no test on magnets, and in our tests on 54 other crystals with direct gaps over 1.2 eV, it missed the refractive index measured below the gap by 3% on average."}, "notes": ["In a magnet one shift for all transitions is crude, and those within an ion's own shell, which colour many such crystals, are missing.", "The onsets share the error of HSE06's gap. In our tests on 44 magnetic insulators of 3d metals, HSE06 missed the measured gap, mostly an edge of absorption, by 0.7 eV on average, and was usually too wide.", "The remaining notes are on the crystal's structure and ground state.", "In our tests on oxides, the gap in r²SCAN with a U missed measured ones by 0.5 eV on average, and was about as often too wide as too narrow.", "r²SCAN+U can choose the wrong magnetic order, or give one to a crystal that really has none."], "caution": "The crystal's structure or ground state is in some doubt; see the notes after the results.", "values": {"refractive_index_at_long_wavelengths": 2.41, "electronic_permittivity": 5.81, "refractive_index_at_589_nm": 2.65, "refractive_index_at_589_nm_by_polarisation": {"at 56° from c": 2.45, "at 44° from b": 2.65, "at 9° from a": 2.83}, "birefringence_at_long_wavelengths": 0.28, "birefringence_at_589_nm": 0.382, "abbe_number": null, "onset_of_direct_absorption_at_1_per_μm_eV": 2.57, "onset_above_band_gap_eV": 0.44, "onset_of_direct_absorption_at_10_per_μm_eV": 2.89, "direct_absorption_at_589_nm_per_μm": 0, "efficiency_of_an_ideal_solar_cell_0.5_μm_thick_by_direct_absorption_percent": 9.3}, "structure": {"cell": {"a": 5.733, "b": 5.815, "c": 5.828, "alpha": 89.69, "beta": 119.52, "gamma": 119.59}, "sites": [["Mg", "1a", 0, 0, 0], ["Ni", "1d", 0.5, 0, 0], ["Ni", "1f", 0.5, 0, 0.5], ["Ni", "1g", 0, 0.5, 0.5], ["Ni", "1h", 0.5, 0.5, 0.5], ["Co", "1b", 0, 0, 0.5], ["O", "2i", 0.0009, 0.7749, 0.7273], ["O", "2i", 0.0441, 0.7941, 0.2951], ["O", "2i", 0.4634, 0.2097, 0.7086], ["O", "2i", 0.5011, 0.2276, 0.2726]], "relaxed_in": "r²SCAN+U (U = 2.4 eV on Ni and 2.3 eV on Co)", "starting_structure": "a calculated one from the Materials Project"}, "ground_state": {"method": "r²SCAN+U", "program": "dft", "energy_above_hull_meV_per_atom": 30, "magnetic_order": "ferrimagnetic"}, "notes_on_the_results": {"notes": ["Every transition is moved up by 1.00 eV, which makes the least direct gap 2.43 eV, as in HSE06. The band gap in HSE06 is 2.13 eV, and without a phonon or the flip of a spin nothing is absorbed between the two.", "The transition across r²SCAN+U's least direct gap, at Γ, is forbidden or nearly so: its Kane energy 2|p|²/m is under 0.01 eV. No transition at that point up to 3.0 eV higher has a mean Kane energy of 1 eV.", "The polarisations' onsets lie close together: their spread, from where one reaches 1 per μm to where all do, is 0.06 eV.", "Up to 9 eV, the mean ε₂, smoothed by 0.1 eV, has peaks of 7.5 at 3.9 eV, 6.5 at 5.5 eV and 2.9 at 8.0 eV.", "The mean index rises by 0.3494 from 656 to 486 nm, for an Abbe number of 4.7, which doesn't count, since the crystal absorbs at or near those wavelengths.", "Sunlight (AM1.5G) offers 11.9 mA/cm² above the band gap of 2.13 eV, of which a film 500 nm thick on a mirror, with no reflection at its front, absorbs 5.6 by direct transitions. With only the radiative loss of a perfect absorber with that gap, a film's efficiency would be 9.3%.", "The remaining notes are on the crystal's structure and ground state.", "Learned potentials relaxed some other structures of this formula and put them higher, and DFT didn't calculate them, so one may still be lower."]}, "run_times": {"this_property": ["HSE06 single point with band energies (14 atoms, 60 k-points, bands at 7 k-points, spin-polarised): 63 s on 16 vCPUs (AMD EPYC).", "r²SCAN+U single point with independent-particle optics (14 atoms, 7×7×7 k-mesh, 134 bands, k·p interpolation between the k-points, spin-polarised): 2.2 min on 16 vCPUs (AMD EPYC).", "r²SCAN+U single point with independent-particle optics (14 atoms, 7×7×7 k-mesh, 1 k-point for the optics, 43 empty bands, spin-polarised): 2.0 min on 16 vCPUs (AMD EPYC).", "Together these used 84 vCPU-minutes."]}}